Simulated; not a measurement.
{"material": "amorphous Ti₅₁Nb₃₂Ta₁₇ oxide", "family": "optical oxide films and glasses", "design": {"base": "Ti", "second": "Ta", "second_percent": 17, "third": "Nb", "third_percent": 32, "fourth": null, "fourth_percent": 0}, "nominal_atomic_percent": {"Nb": 9.86, "O": 69.18, "Ta": 5.24, "Ti": 15.72}, "method": "One cell of this glass, which learned potentials quenched from the melt and DFT then relaxed. One cell's values scatter about the glass's. Springs kept the hot anions from pairing. So fast a quench leaves more disorder than a real glass has, and the composition may really crystallise or unmix. VASP then calculated the cells in r²SCAN+rVV10 at one k-point, without spin. A cell counts as relaxed if no force is over 0.15 eV/Å. A learned potential proposes how the ions follow a strain or a field, and directions in which it slides are pinned. That can leave one cell's modulus a fifth too high. The moduli are Voigt's averages, an upper bound. Neighbours are counted within 1.32 times the cation's usual distance to its three nearest anions, and their means are over the cations. The mean bond length averages each kind of bond's median. The formation energy is from the elements' crystals and molecules, whose runs had their own cutoff and k-meshes, with no correction. The electrons' responses are plain r²SCAN's. The spectrum is of independent electrons on a finer mesh, with the empty bands raised by HSE06's shift. Tauc's line is fitted where α is 30,000 to 200,000 per cm, and no gap is given where it ends well below the cells' lowest transitions. The index is at 633 nm, from ε∞ in a finite field, with that spectrum's dispersion.", "check_against_measurements": {"summary": "Against measurements on dense films and bulk glasses of oxides and oxynitrides, this method's mean error, and its root-mean-square error in a change, were: density 1% low and 5% (45 cases); Young's modulus 18% low and 21% (29 cases); index 1% high and 3% (34 cases); dielectric constant κ 3% low and 37% (76 cases); Tauc gap 13% low and 23% (31 cases, and 1 with no value). Over amorphous materials of all sorts, they were 1% high and 2% for 50 bond lengths, and 1% high and 13% for 53 coordination numbers. No formation energy or thermal conductivity was compared.", "properties": {"density": {"bar": "met", "least_change_taken_as_resolved": "12%"}, "Young's modulus": {"bar": "missed, with an error in a change of 21% (23% among films), against a bar of 11% and 64% for predicting no change", "least_change_taken_as_resolved": "26%"}, "refractive index": {"bar": "missed, with an error in a change of 4.1% among films, against a bar of 3.5% and 19% for predicting no change", "least_change_taken_as_resolved": "7%"}, "dielectric constant κ": {"bar": "missed, with an error in a change of 37% (45% among films), against a bar of 15% and 90% for predicting no change", "least_change_taken_as_resolved": "57%"}, "Tauc gap": {"bar": "missed, with an error in a change of 23%, against a bar of 9% and 39% for predicting no change", "least_change_taken_as_resolved": "26%"}, "mean bond length": {"bar": "missed, with an error in a change of 2.7% among films, against a bar of 2% and 22% for predicting no change", "least_change_taken_as_resolved": "4%"}, "mean coordination number": {"bar": "missed, with an error in a change of 13% (15% among films), against a bar of 10% and 69% for predicting no change", "least_change_taken_as_resolved": "17%"}}}, "atoms_in_the_cell": {"Nb": 10, "O": 72, "Ta": 6, "Ti": 16}, "density_g_per_cm3": 4.777, "youngs_modulus_gpa": 92.36, "mean_coordination": 5.531, "mean_bond_length_angstrom": 1.938, "formation_energy_ev_per_atom": -3.076, "static_dielectric_constant": 22.789, "refractive_index": 2.252, "tauc_gap_ev": 4.217, "bulk_modulus_gpa": 78.076, "shear_modulus_gpa": 35.446, "electronic_dielectric_constant": 4.795, "hse06_gap_between_levels_at_gamma_ev": 4.218, "failures": [], "structure_from_the_learned_potential": {"cubic_cell_side_angstrom": 11.104, "positions_angstrom": {"Nb": [[1.261, 4.379, 3.228], [4.826, 10.706, 7.486], [9.753, 8.68, 1.636], [3.586, 10.894, 0.155], [4.538, 0.138, 3.102], [8.044, 0.793, 9.322], [7.965, 6.528, 4.977], [5.145, 5.123, 6.803], [3.774, 2.346, 5.5], [2.512, 5.375, 0.33]], "O": [[1.302, 5.349, 7.525], [8.544, 10.423, 4.497], [9.108, 6.936, 1.314], [8.131, 2.515, 8.702], [1.309, 2.999, 2.054], [10.602, 2.04, 7.177], [1.483, 0.555, 3.024], [7.14, 7.777, 3.889], [6.187, 4.517, 0.111], [4.702, 1.402, 6.873], [10.538, 7.0, 8.897], [3.706, 4.019, 1.092], [7.569, 4.902, 4.025], [3.169, 9.064, 10.577], [3.504, 3.771, 6.879], [8.151, 8.367, 6.079], [8.671, 6.089, 7.059], [6.598, 10.987, 8.575], [3.676, 6.173, 6.116], [10.642, 8.756, 0.009], [6.075, 10.312, 3.323], [5.604, 3.755, 5.471], [7.948, 0.943, 2.219], [10.673, 0.976, 4.696], [1.44, 10.545, 0.358], [3.539, 10.133, 2.032], [8.867, 3.921, 0.721], [4.979, 8.995, 8.693], [8.373, 2.158, 4.429], [10.241, 4.3, 8.796], [10.937, 8.207, 6.558], [3.146, 10.195, 7.06], [8.162, 5.615, 9.603], [2.164, 4.143, 9.923], [3.893, 0.326, 9.515], [2.427, 1.558, 0.324], [3.461, 0.216, 4.653], [10.978, 8.279, 2.994], [0.664, 10.88, 6.618], [2.049, 5.763, 2.112], [0.224, 3.847, 4.936], [8.715, 3.752, 6.385], [7.448, 1.435, 11.071], [1.828, 7.049, 10.157], [1.357, 6.234, 4.696], [2.795, 3.94, 4.419], [9.781, 6.734, 4.671], [1.997, 1.788, 5.68], [4.798, 6.223, 8.529], [0.35, 5.34, 0.049], [8.067, 8.553, 8.709], [6.288, 7.509, 10.427], [1.536, 9.251, 5.045], [6.441, 4.495, 8.188], [2.554, 7.874, 7.881], [5.087, 1.959, 4.013], [4.035, 6.321, 10.889], [5.851, 10.012, 6.086], [7.993, 10.194, 10.644], [4.65, 2.702, 10.074], [9.641, 0.093, 8.717], [0.866, 9.786, 8.803], [5.569, 10.093, 0.136], [8.054, 9.423, 1.895], [1.647, 1.579, 8.746], [6.457, 3.182, 2.217], [10.387, 1.505, 11.092], [6.299, 6.277, 6.028], [4.856, 1.119, 1.358], [10.614, 4.997, 2.688], [10.396, 10.708, 2.047], [10.202, 2.04, 2.392]], "Ta": [[6.343, 5.676, 9.83], [9.32, 7.716, 7.627], [0.655, 1.091, 1.404], [3.682, 7.608, 9.336], [6.796, 3.169, 3.995], [10.04, 2.678, 5.555]], "Ti": [[1.527, 9.183, 6.977], [0.295, 7.675, 4.682], [9.941, 5.33, 1.086], [7.072, 10.772, 1.06], [0.236, 0.642, 8.143], [6.632, 9.147, 9.75], [0.438, 5.482, 9.127], [8.535, 4.286, 8.167], [7.143, 9.391, 4.853], [2.857, 2.398, 9.825], [9.374, 0.481, 3.369], [2.263, 5.106, 6.026], [1.173, 9.005, 10.383], [1.472, 0.189, 4.842], [5.165, 3.076, 0.697], [8.973, 2.174, 0.979]]}}, "structure_relaxed_by_dft": {"cubic_cell_side_angstrom": 11.098, "positions_angstrom": {"Nb": [[1.265, 4.387, 3.233], [4.823, 10.708, 7.493], [9.758, 8.688, 1.634], [3.592, 10.909, 0.146], [4.517, 0.123, 3.093], [8.058, 0.782, 9.335], [7.962, 6.51, 4.965], [5.128, 5.127, 6.794], [3.775, 2.335, 5.488], [2.495, 5.393, 0.333]], "O": [[1.285, 5.344, 7.526], [8.545, 10.424, 4.514], [9.094, 6.948, 1.328], [8.142, 2.505, 8.712], [1.299, 3.011, 2.034], [10.6, 2.033, 7.18], [1.513, 0.568, 3.011], [7.138, 7.782, 3.887], [6.194, 4.503, 0.114], [4.678, 1.419, 6.891], [10.534, 7.0, 8.897], [3.702, 4.014, 1.063], [7.574, 4.88, 4.035], [3.187, 9.061, 10.577], [3.494, 3.771, 6.883], [8.141, 8.375, 6.089], [8.668, 6.076, 7.035], [6.6, 10.987, 8.579], [3.65, 6.169, 6.127], [10.655, 8.754, 0.005], [6.082, 10.322, 3.28], [5.59, 3.746, 5.456], [7.952, 0.957, 2.219], [10.68, 0.965, 4.692], [1.463, 10.557, 0.348], [3.547, 10.1, 2.006], [8.862, 3.934, 0.718], [4.987, 8.986, 8.676], [8.378, 2.13, 4.435], [10.218, 4.289, 8.806], [10.932, 8.198, 6.551], [3.15, 10.17, 7.045], [8.141, 5.631, 9.576], [2.136, 4.172, 9.908], [3.903, 0.291, 9.49], [2.417, 1.582, 0.296], [3.463, 0.202, 4.665], [10.988, 8.275, 2.983], [0.671, 10.872, 6.612], [2.058, 5.768, 2.12], [0.244, 3.836, 4.942], [8.706, 3.736, 6.374], [7.42, 1.444, 11.076], [1.839, 7.048, 10.195], [1.356, 6.209, 4.685], [2.797, 3.917, 4.409], [9.775, 6.749, 4.673], [1.989, 1.781, 5.682], [4.816, 6.233, 8.501], [0.34, 5.347, 0.067], [8.06, 8.549, 8.716], [6.274, 7.51, 10.416], [1.532, 9.236, 5.046], [6.431, 4.476, 8.177], [2.528, 7.858, 7.907], [5.089, 1.935, 4.01], [4.053, 6.289, 10.846], [5.844, 10.035, 6.072], [8.004, 10.191, 10.663], [4.642, 2.687, 10.054], [9.64, 0.065, 8.707], [0.878, 9.796, 8.794], [5.577, 10.105, 0.132], [8.079, 9.45, 1.93], [1.66, 1.583, 8.728], [6.447, 3.167, 2.222], [10.362, 1.5, 11.083], [6.294, 6.273, 6.019], [4.815, 1.125, 1.354], [10.6, 5.002, 2.708], [10.412, 10.709, 2.046], [10.198, 2.043, 2.399]], "Ta": [[6.321, 5.668, 9.818], [9.312, 7.71, 7.62], [0.668, 1.118, 1.402], [3.696, 7.612, 9.348], [6.793, 3.143, 4.0], [10.044, 2.659, 5.549]], "Ti": [[1.528, 9.168, 6.998], [0.309, 7.673, 4.675], [9.925, 5.338, 1.108], [7.063, 10.779, 1.084], [0.24, 0.638, 8.14], [6.636, 9.148, 9.752], [0.407, 5.462, 9.142], [8.5, 4.279, 8.141], [7.144, 9.388, 4.859], [2.845, 2.441, 9.797], [9.371, 0.471, 3.363], [2.238, 5.086, 6.043], [1.188, 9.011, 10.383], [1.483, 0.183, 4.842], [5.168, 3.078, 0.686], [8.962, 2.182, 0.979]]}}, "run_times": ["melt and quench on the learned potential PET-MAD-S 1.6 (with VASP's single points, to correct its pressure), 5 runs (97 to 104 atoms): 7,329 to 8,169 s each on 4 vCPUs (AMD EPYC).", "r²SCAN+rVV10 relaxation in VASP, 6 runs (97 to 104 atoms): 628 to 4,035 s each on 16 vCPUs (AMD EPYC, Intel Xeon).", "r²SCAN response to a field in VASP, 4 runs (97 to 104 atoms): 1,615 to 4,540 s each on 16 vCPUs (AMD EPYC, Intel Xeon).", "r²SCAN+rVV10 force constants in VASP, 4 runs (97 to 104 atoms): 649 to 1,058 s each on 16 vCPUs (AMD EPYC, Intel Xeon).", "r²SCAN+rVV10 elastic constants in VASP, 6 runs (97 to 104 atoms): 1,114 to 1,843 s each on 16 vCPUs (AMD EPYC, Intel Xeon).", "HSE06 levels in VASP, 4 runs (97 to 104 atoms): 209 to 495 s each on 16 vCPUs (AMD EPYC).", "r²SCAN optical spectrum in VASP, 4 runs (97 to 104 atoms): 534 to 1,322 s each on 16 vCPUs (AMD EPYC, Intel Xeon).", "melt and quench on the learned potential PET-MAD-S 1.6 (97 atoms): 7,587 s on 4 vCPUs (AMD EPYC).", "r²SCAN response to a field in VASP (again, by damped steps, as the Born charges had missed their sum rule) (97 atoms): 2,931 s on 16 vCPUs (Intel Xeon)."]}